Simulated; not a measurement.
{"material": "amorphous SiO₂/largely crystalline HfO₂ with an oxide layer of 75% Pb and 25% Ce", "family": "dipole layers between amorphous silica and largely crystalline hafnia", "design": {"dopant": "Pb", "codopant": "Ce", "share": 25}, "added_cations_1e14_per_cm2": {"Ce": 1.81, "Pb": 5.44}, "method": "Learned potentials made this structure. NEP89 quenched the two films, and PET-MAD relaxed them, and then, with every mass set to 25 u, melted the middle of the stack at 5000 K, held it at 3200 K for 4.5 ps, cooled it to 1400 K in 9 ps and then to 100 K, and relaxed it. r²SCAN at 500 eV (PAW, Γ point, dipole correction) then relaxed it for up to 12 steps, towards 0.12 eV/Å. Atoms tagged 0 stayed where the potentials put them, and those tagged 2 moved as one body. The undoped stacks' and crystalline oxides' values were calculated beforehand in the DFT code, with the same PAW files. A threshold shift is the vacuum step of a blank, which is the same stack with a layer of HfO₂, less this stack's.", "check_against_measurements": "This method missed its check: for six elements, differences between mean shifts were 0.32 V off, where 0.25 was allowed and predicting no change gives 0.44. That supports a large change's direction, and not its size. The other quantities are unchecked. No measured shift was compared for Ce. No measured shift was compared for Pb.", "limits": "There is no silicon channel, gate metal or fixed charge, and the layer was put at the interface by hand. The potentials have no explicit long-range electrostatics. PET-MAD's energies favour large dipoles more than r²SCAN's do, so it probably exaggerates differences between layers. The slab's free faces can set its gap. The melt's height is fixed by an assumed volume for each oxide, which the added thickness mostly repeats.", "note": "This is one small glass. Its step scatters from glass to glass by 0.6 to 1.2 V, depending on the layer, so only the mean of many is a prediction. A state's shares are as the DFT code divides it among the atoms, and another division would give other shares.", "zero_of_the_shifts": "The blank only adds HfO₂ to HfO₂, which should shift nothing, yet its vacuum step lies 0.26 ± 0.05 V from that of the stack with no layer, for an unknown cause. So the zero of these shifts is unsure by about that much, and those from the blank were mostly more negative than the measured ones.", "threshold_shift_of_all_cells_V": {"mean": -0.707, "standard_error": 0.065, "cells": 122, "mean_from_the_stack_with_no_layer": -0.448}, "r2SCAN": {"vacuum_step_hafnia_less_silica_eV": -0.46, "slab_gap_eV": 2.023, "highest_filled_state_shares": {"O": 0.77, "Si": 0.03, "Hf": 0.0, "Ce": 0.0, "Pb": 0.2}, "lowest_empty_state_shares": {"O": 0.04, "Si": 0.0, "Hf": 0.0, "Ce": 0.95, "Pb": 0.0}, "threshold_shift_V": -1.236, "largest_force_left_eV_per_angstrom": 0.378, "dopants": {"Ce": {"effective_coordination_number": 6.05, "oxygen_bond_angstrom": 2.287, "share_of_its_oxygens_on_Si": 0.08, "share_of_its_oxygens_on_Hf": 0.92}, "Pb": {"effective_coordination_number": 3.56, "oxygen_bond_angstrom": 2.356, "share_of_its_oxygens_on_Si": 0.45, "share_of_its_oxygens_on_Hf": 0.55}}, "Si_O_Si_bridges": 42, "oxygens_on_one_Si": 12, "O_O_bonds": 0}, "structure_from_the_learned_potentials": {"cell_angstrom": [10.5, 10.5, 29.0], "elements": "O O O O O Si Si O O O O O O O Si O O Si O O O Si Si Si Si O O Si O O O Si O Si O O O O O O O Si O O O Si O Si O O Si Si O O Si O Si O O Si Si O O O Si O Si O O Si O Si O O O O Hf Hf O Hf Hf O O O O O O O O Hf O O Hf Hf O Hf O Hf Hf O O O Hf O Hf Hf O Hf O Hf O O O O Hf O Hf Hf O Hf O Hf O Hf O O O O O O O O O O O O O O O Hf Hf Hf O O O O O O Ce O Ce O Pb Pb Pb O Pb O O O Pb Pb", "tags": "000100001100000111100001011101001111100100100110101111101101001110011110211212212211111222212122211111211222112122121222111211122212112221212112111111111111111111", "positions_angstrom": [[8.595, 2.858, 5.005], [7.49, 2.323, 7.316], [4.572, 2.184, 7.6], [3.052, 5.135, 9.964], [8.938, 7.068, 8.257], [7.246, 3.088, 5.906], [4.482, 1.883, 6.011], [7.182, 4.684, 6.189], [7.879, 3.239, 11.746], [4.379, 0.358, 9.597], [0.291, 10.341, 7.67], [3.583, 8.041, 5.553], [9.866, 8.601, 5.964], [5.073, 6.066, 6.118], [10.054, 2.414, 5.608], [9.146, 5.542, 10.647], [0.003, 3.548, 11.869], [3.92, 1.88, 9.065], [5.506, 2.597, 12.724], [5.875, 2.416, 5.327], [7.478, 7.368, 6.155], [3.532, 6.531, 6.157], [8.811, 2.454, 8.238], [3.836, 5.811, 11.22], [6.568, 6.095, 6.692], [8.986, 3.527, 9.397], [2.408, 1.268, 8.798], [2.124, 7.764, 12.996], [2.935, 6.519, 7.678], [4.264, 2.819, 10.326], [10.207, 0.818, 5.27], [3.209, 9.513, 6.141], [2.82, 2.281, 12.576], [0.736, 8.862, 10.727], [9.994, 9.737, 10.156], [0.994, 8.782, 12.313], [8.865, 1.092, 9.074], [2.65, 5.409, 5.344], [6.499, 6.269, 8.313], [6.907, 0.577, 11.896], [4.184, 0.282, 5.766], [2.167, 3.931, 5.885], [0.692, 5.546, 8.802], [8.343, 9.506, 7.782], [10.048, 2.59, 7.218], [6.054, 7.115, 9.669], [7.777, 1.861, 14.02], [9.527, 10.202, 8.68], [7.328, 7.76, 10.488], [0.786, 3.398, 5.181], [4.121, 3.044, 11.982], [9.036, 1.244, 14.938], [5.111, 8.348, 9.345], [2.122, 9.412, 10.131], [9.938, 6.345, 9.41], [2.064, 4.099, 7.519], [2.953, 10.203, 9.044], [3.884, 4.62, 12.309], [1.741, 9.798, 5.546], [9.192, 3.887, 10.992], [8.673, 8.107, 6.988], [3.147, 9.31, 7.743], [2.991, 7.054, 11.791], [5.339, 6.093, 10.741], [0.427, 6.145, 15.067], [3.262, 2.797, 5.48], [2.335, 5.307, 8.59], [6.994, 6.777, 16.741], [1.318, 6.619, 13.771], [7.073, 2.02, 12.542], [0.265, 7.421, 10.285], [0.245, 10.005, 6.08], [3.841, 2.739, 23.928], [4.279, 0.309, 15.145], [2.457, 1.404, 17.552], [1.399, 2.738, 23.989], [9.103, 1.136, 19.827], [2.548, 4.488, 23.563], [9.049, 7.987, 21.974], [6.311, 6.212, 18.579], [10.46, 6.237, 22.464], [9.089, 9.743, 23.924], [4.865, 7.902, 18.214], [4.98, 4.599, 18.416], [2.396, 2.807, 20.063], [4.949, 9.707, 20.264], [2.163, 4.38, 18.105], [9.089, 2.742, 23.927], [6.647, 2.74, 23.981], [2.548, 0.987, 23.562], [6.328, 0.99, 22.163], [7.783, 6.151, 19.948], [7.794, 4.489, 23.555], [3.52, 4.506, 19.769], [1.399, 9.736, 23.987], [10.462, 2.739, 22.458], [9.051, 0.996, 21.971], [8.876, 4.412, 19.807], [6.105, 9.812, 18.417], [9.854, 9.75, 20.346], [10.057, 4.578, 18.108], [7.708, 2.784, 20.078], [2.548, 7.986, 23.564], [7.413, 0.812, 18.686], [1.095, 3.023, 13.639], [5.21, 6.24, 22.454], [6.324, 4.49, 22.164], [7.795, 7.989, 23.556], [10.435, 1.541, 14.093], [3.986, 1.843, 16.249], [3.801, 0.99, 21.977], [10.251, 7.822, 18.244], [6.648, 6.24, 23.98], [3.841, 9.742, 23.934], [9.086, 7.88, 19.876], [3.8, 7.994, 21.977], [3.714, 7.996, 19.868], [7.798, 0.99, 23.554], [1.076, 0.989, 22.172], [10.464, 9.737, 22.457], [10.303, 6.144, 20.288], [6.214, 2.716, 18.647], [6.44, 9.419, 16.5], [5.21, 2.739, 22.455], [6.954, 8.011, 14.111], [5.756, 2.808, 16.52], [10.195, 2.8, 20.336], [1.074, 4.49, 22.177], [1.401, 6.237, 23.995], [3.844, 6.24, 23.931], [4.979, 6.296, 20.34], [6.649, 9.74, 23.982], [4.948, 2.774, 20.256], [7.448, 4.358, 18.14], [9.046, 4.496, 21.972], [3.797, 4.494, 21.974], [9.089, 6.239, 23.936], [4.87, 1.039, 18.129], [1.076, 7.984, 22.175], [0.906, 6.062, 18.374], [5.21, 9.74, 22.458], [8.017, 8.292, 15.708], [7.416, 8.459, 19.023], [6.326, 7.991, 22.165], [8.924, 10.162, 15.308], [10.428, 1.019, 18.306], [2.478, 6.383, 19.635], [0.277, 4.524, 14.784], [3.215, 1.013, 19.748], [2.369, 2.769, 15.306], [0.798, 2.848, 17.31], [9.116, 2.299, 16.191], [4.878, 7.973, 15.684], [7.583, 4.062, 15.827], [8.415, 7.559, 12.405], [3.106, 8.633, 13.892], [0.965, 9.653, 17.428], [1.25, 6.452, 16.421], [2.372, 9.395, 19.266], [9.522, 6.98, 15.089], [6.578, 10.061, 9.826], [4.146, 10.455, 13.033]]}, "structure_after_r2SCAN": {"cell_angstrom": [10.5, 10.5, 29.0], "elements": "O O O O O Si Si O O O O O O O Si O O Si O O O Si Si Si Si O O Si O O O Si O Si O O O O O O O Si O O O Si O Si O O Si Si O O Si O Si O O Si Si O O O Si O Si O O Si O Si O O O O Hf Hf O Hf Hf O O O O O O O O Hf O O Hf Hf O Hf O Hf Hf O O O Hf O Hf Hf O Hf O Hf O O O O Hf O Hf Hf O Hf O Hf O Hf O O O O O O O O O O O O O O O Hf Hf Hf O O O O O O Ce O Ce O Pb Pb Pb O Pb O O O Pb Pb", "tags": "000100001100000111100001011101001111100100100110101111101101001110011110211212212211111222212122211111211222112122121222111211122212112221212112111111111111111111", "positions_angstrom": [[8.595, 2.858, 5.005], [7.49, 2.323, 7.316], [4.572, 2.184, 7.6], [3.052, 5.252, 9.972], [8.938, 7.068, 8.257], [7.246, 3.088, 5.906], [4.482, 1.883, 6.011], [7.182, 4.684, 6.189], [7.622, 3.213, 11.563], [4.196, 0.431, 9.68], [0.291, 10.341, 7.67], [3.583, 8.041, 5.553], [9.866, 8.601, 5.964], [5.073, 6.066, 6.118], [10.054, 2.414, 5.608], [8.991, 5.582, 10.598], [-0.245, 3.472, 11.693], [3.785, 1.915, 8.998], [5.276, 2.264, 12.401], [5.875, 2.416, 5.327], [7.478, 7.368, 6.155], [3.532, 6.531, 6.157], [8.811, 2.454, 8.238], [3.899, 5.861, 11.212], [6.568, 6.095, 6.692], [8.848, 3.604, 9.299], [2.314, 1.27, 8.622], [2.033, 7.729, 12.968], [2.935, 6.519, 7.678], [4.056, 2.942, 10.172], [10.207, 0.818, 5.27], [3.209, 9.513, 6.141], [2.515, 2.486, 12.353], [0.714, 8.846, 10.72], [9.978, 9.726, 10.146], [1.063, 8.892, 12.286], [8.901, 1.106, 9.087], [2.65, 5.409, 5.344], [6.499, 6.269, 8.313], [7.014, 0.435, 11.631], [4.184, 0.282, 5.766], [2.167, 3.931, 5.885], [0.688, 5.566, 8.822], [8.343, 9.506, 7.782], [10.048, 2.59, 7.218], [6.053, 7.233, 9.58], [7.474, 1.755, 13.809], [9.527, 10.202, 8.68], [7.299, 8.032, 10.275], [0.786, 3.398, 5.181], [3.931, 3.027, 11.844], [8.724, 1.147, 14.746], [5.094, 8.413, 9.11], [2.058, 9.378, 10.045], [9.902, 6.332, 9.44], [2.064, 4.099, 7.519], [2.851, 10.235, 8.995], [4.069, 4.619, 12.236], [1.741, 9.798, 5.546], [8.96, 3.938, 10.9], [8.673, 8.107, 6.988], [3.147, 9.31, 7.743], [3.046, 7.08, 11.842], [5.362, 6.284, 10.718], [-0.016, 6.128, 14.647], [3.262, 2.797, 5.48], [2.335, 5.307, 8.59], [6.6, 6.575, 16.328], [1.026, 6.582, 13.457], [6.907, 1.91, 12.28], [0.209, 7.386, 10.373], [0.245, 10.005, 6.08], [3.23, 2.585, 23.453], [3.976, 0.455, 14.631], [1.947, 1.098, 17.041], [0.789, 2.584, 23.513], [8.53, 0.945, 19.354], [1.938, 4.334, 23.088], [8.438, 7.833, 21.499], [5.791, 6.062, 18.194], [9.85, 6.083, 21.989], [8.479, 9.589, 23.449], [4.261, 7.664, 17.725], [4.428, 4.45, 17.97], [1.755, 2.625, 19.343], [4.34, 9.547, 19.758], [1.654, 4.395, 17.651], [8.478, 2.588, 23.452], [6.037, 2.586, 23.506], [1.937, 0.833, 23.087], [5.718, 0.836, 21.688], [7.199, 6.001, 19.584], [7.184, 4.335, 23.08], [2.951, 4.376, 19.289], [0.789, 9.582, 23.512], [9.852, 2.585, 21.983], [8.441, 0.842, 21.495], [8.314, 4.274, 19.358], [5.506, 9.631, 17.913], [9.242, 9.578, 19.897], [9.535, 4.479, 17.696], [7.154, 2.604, 19.617], [1.937, 7.832, 23.089], [6.87, 0.576, 18.217], [0.771, 2.954, 13.443], [4.6, 6.086, 21.979], [5.714, 4.336, 21.689], [7.185, 7.835, 23.081], [10.126, 1.4, 13.924], [3.554, 1.799, 15.829], [3.19, 0.836, 21.501], [9.576, 7.714, 17.727], [6.038, 6.086, 23.505], [3.231, 9.588, 23.459], [8.473, 7.742, 19.407], [3.189, 7.84, 21.502], [3.125, 7.81, 19.405], [7.187, 0.836, 23.079], [0.466, 0.835, 21.697], [9.853, 9.583, 21.982], [9.704, 6.046, 19.823], [5.666, 2.568, 18.228], [5.772, 9.11, 16.022], [4.6, 2.585, 21.98], [6.555, 8.148, 13.7], [5.35, 2.71, 16.134], [9.639, 2.646, 19.798], [0.464, 4.336, 21.702], [0.791, 6.083, 23.52], [3.233, 6.086, 23.456], [4.394, 6.134, 19.868], [6.038, 9.586, 23.507], [4.317, 2.624, 19.79], [6.904, 4.248, 17.762], [8.435, 4.342, 21.496], [3.187, 4.34, 21.499], [8.479, 6.085, 23.46], [4.344, 0.902, 17.683], [0.466, 7.83, 21.7], [0.317, 5.99, 17.932], [4.599, 9.586, 21.983], [7.54, 8.178, 15.402], [6.756, 8.231, 18.555], [5.716, 7.837, 21.69], [8.513, 10.058, 15.11], [9.974, 0.767, 17.953], [1.871, 6.25, 19.254], [-0.171, 4.525, 14.379], [2.67, 0.778, 19.229], [1.972, 2.837, 15.092], [0.394, 2.679, 17.246], [8.726, 2.197, 16.0], [4.437, 7.193, 15.398], [7.24, 3.936, 15.464], [8.24, 8.48, 12.257], [2.989, 8.461, 14.026], [0.439, 9.516, 16.817], [0.756, 6.478, 16.029], [1.826, 9.201, 18.716], [9.086, 6.991, 14.581], [6.414, 10.215, 9.43], [4.621, 9.875, 12.941]]}, "run_times": ["melt and quench of 2 cells with the learned potential PET-MAD, 64 runs (162 atoms): 2,190 to 7,304 s each on 4 vCPUs (AMD EPYC, Intel Xeon).", "r²SCAN relaxation, 128 runs (162 atoms): 320 to 14,587 s each on 16 vCPUs (AMD EPYC, Intel Xeon).", "HSE06 single point, 3 runs (162 atoms): 591 to 923 s each on 16 vCPUs (AMD EPYC)."]}